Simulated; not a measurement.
{"material": "amorphous Zr₆₁W₃₉", "family": "amorphous metals", "design": {"base": "Zr", "second": "W", "second_percent": 39, "third": null, "third_percent": 0, "fourth": null, "fourth_percent": 0}, "nominal_atomic_percent": {"W": 39.0, "Zr": 61.0}, "method": "One cell of this glass, which learned potentials quenched from the melt and DFT then relaxed. One cell's values scatter about the glass's. So fast a quench leaves more disorder than a real glass has, and the composition may really crystallise or unmix. VASP then calculated the cells in r²SCAN at one k-point, without spin. A cell counts as relaxed if no force is over 0.15 eV/Å. For the moduli, our DFT code relaxed the atoms of this cell further, to a tolerance of 0.01 eV/Å, in r²SCAN at one k-point, at VASP's volume and with spin treated as in VASP. Atoms moved by up to 1.98 Å, so the moduli are of a slightly different structure from the other values'. Our DFT code then relaxed the atoms again under each of six strains, at ±1%. A cell gives no moduli if an atom then moves by over 0.15 Å. One k-point is coarse for a metal, so a finer mesh could move the moduli either way. The moduli are Voigt's averages, an upper bound. Neighbours are counted within the mean of their solid-angle shells, and their means are over the atoms. The mean bond length averages each kind of bond's median. The formation energy is from the elements' crystals and molecules, whose runs had their own cutoff and k-meshes, with no correction.", "check_against_measurements": {"summary": "Against measurements on amorphous metals, this method's mean error, and its root-mean-square error in a change, were: density 3% high and 9% (31 cases); Young's modulus 9% low and 17% (58 cases, and 2 with no value). Over amorphous materials of all sorts, they were 1% high and 2% for 50 bond lengths, and 1% high and 13% for 53 coordination numbers. No formation energy or thermal conductivity was compared. Magnetisations were compared almost only for alloys rich in Fe, Co and Ni. The spins start parallel, so a dilute alloy can keep a moment here and really be no ferromagnet, as Co₄₅Y₅₅ did, with 0.12 T. Moduli for which DFT relaxed the atoms under strain, as here, weren't compared with measurements. In those that were, a learned potential proposed how the atoms shift, which relaxes them less fully, and so gives stiffer values. So this record's method is probably further below measured moduli, on average, than that comparison shows.", "properties": {"density": {"bar": "missed, with an error in a change of 9%, against a bar of 5.5% and 80% for predicting no change", "least_change_taken_as_resolved": "10%"}, "Young's modulus": {"bar": "unchecked", "least_change_taken_as_resolved": "22%"}}}, "atoms_in_the_cell": {"W": 39, "Zr": 61}, "density_g_per_cm3": 10.296, "youngs_modulus_gpa": 70.061, "mean_coordination": 12.56, "mean_bond_length_angstrom": 3.103, "formation_energy_ev_per_atom": 0.23, "bulk_modulus_gpa": 125.754, "shear_modulus_gpa": 24.895, "failures": [], "structure_from_the_learned_potential": {"cubic_cell_side_angstrom": 12.707, "positions_angstrom": {"W": [[10.025, 9.324, 6.996], [12.257, 8.565, 2.451], [11.559, 3.936, 2.856], [4.316, 9.325, 7.123], [7.912, 0.674, 11.34], [9.681, 3.489, 1.211], [6.364, 6.473, 11.892], [10.864, 5.076, 6.916], [8.177, 9.283, 5.048], [3.914, 3.792, 7.444], [9.285, 4.483, 9.066], [9.005, 0.891, 0.929], [7.826, 6.995, 3.503], [0.715, 1.307, 7.407], [9.476, 9.141, 2.569], [0.286, 8.984, 5.159], [8.948, 1.594, 9.145], [7.913, 8.512, 10.815], [9.711, 7.601, 9.064], [6.389, 4.972, 5.598], [7.66, 5.279, 1.328], [11.38, 2.977, 8.219], [8.019, 7.869, 0.781], [4.895, 0.99, 7.018], [2.748, 12.137, 6.828], [7.307, 6.194, 9.466], [5.775, 4.907, 3.18], [3.62, 6.917, 12.15], [2.573, 9.222, 11.144], [2.471, 8.943, 0.977], [6.831, 9.511, 2.735], [4.465, 11.44, 8.679], [2.659, 10.137, 5.209], [6.955, 0.073, 8.314], [3.066, 1.675, 8.656], [4.245, 2.84, 2.634], [2.179, 4.795, 11.942], [5.019, 4.619, 0.558], [1.078, 10.455, 2.909]], "Zr": [[9.639, 1.431, 3.685], [0.505, 10.651, 12.454], [3.618, 11.728, 11.716], [2.385, 5.526, 1.782], [5.456, 9.329, 12.674], [4.919, 8.231, 9.842], [4.006, 0.278, 3.912], [10.542, 2.718, 11.237], [2.644, 2.256, 5.567], [5.76, 12.631, 0.796], [2.355, 7.202, 6.401], [7.401, 3.54, 11.507], [5.434, 1.269, 10.18], [10.527, 8.862, 12.393], [10.495, 6.411, 1.86], [2.235, 12.642, 1.575], [7.14, 9.244, 7.836], [10.826, 0.483, 6.667], [4.196, 10.337, 2.625], [9.433, 5.925, 11.652], [5.05, 6.293, 7.611], [11.909, 1.345, 1.817], [12.427, 4.221, 0.259], [8.411, 11.849, 6.265], [6.938, 2.476, 1.837], [5.198, 7.273, 1.906], [9.357, 10.944, 9.272], [8.925, 4.484, 4.025], [2.004, 9.417, 8.335], [1.095, 4.473, 7.284], [10.779, 10.735, 4.561], [0.57, 7.327, 12.421], [12.606, 10.959, 7.198], [0.294, 5.853, 4.405], [0.81, 1.205, 12.081], [2.497, 7.89, 3.564], [3.508, 5.028, 4.742], [8.921, 2.824, 6.523], [6.591, 3.483, 8.2], [10.503, 7.462, 4.813], [12.269, 7.46, 7.482], [6.085, 2.385, 4.884], [12.042, 9.27, 9.876], [6.485, 11.048, 10.512], [11.903, 5.522, 9.901], [11.998, 2.851, 5.226], [4.502, 4.622, 10.291], [5.621, 11.127, 5.546], [3.648, 2.282, 12.604], [11.029, 11.324, 1.798], [10.582, 12.227, 11.765], [7.768, 11.974, 3.229], [1.673, 12.082, 9.672], [5.464, 7.903, 5.008], [11.755, 0.454, 9.459], [2.107, 6.562, 9.603], [8.253, 10.785, 0.314], [8.266, 6.412, 6.719], [1.16, 3.175, 9.98], [1.563, 2.784, 2.577], [0.692, 12.675, 4.615]]}}, "structure_relaxed_by_dft": {"cubic_cell_side_angstrom": 12.711, "positions_angstrom": {"W": [[9.998, 9.252, 7.016], [12.32, 8.505, 2.455], [11.464, 3.971, 2.927], [4.215, 9.244, 7.183], [8.249, 0.625, 11.05], [9.611, 3.489, 1.201], [6.352, 6.414, 11.903], [10.979, 5.137, 6.849], [8.155, 9.331, 5.047], [4.094, 3.649, 7.387], [9.348, 4.601, 9.012], [8.896, 0.943, 0.804], [7.83, 7.057, 3.505], [0.709, 1.282, 7.446], [9.515, 9.146, 2.519], [0.335, 9.007, 5.067], [8.974, 1.623, 8.78], [7.883, 8.49, 10.775], [9.745, 7.623, 9.073], [6.446, 4.976, 5.73], [7.633, 5.289, 1.339], [11.394, 2.996, 8.244], [8.006, 7.881, 0.758], [4.917, 0.885, 7.034], [2.734, 12.09, 6.848], [7.275, 6.163, 9.446], [5.822, 4.983, 3.274], [3.667, 6.89, 12.171], [2.7, 9.383, 11.086], [2.56, 8.863, 0.919], [6.837, 9.545, 2.71], [4.427, 11.395, 8.704], [2.717, 10.144, 5.199], [6.912, 12.611, 8.394], [3.03, 1.667, 8.624], [4.182, 2.909, 2.737], [2.143, 4.829, 11.944], [5.01, 4.569, 0.646], [1.102, 10.478, 2.863]], "Zr": [[9.722, 1.481, 3.649], [0.549, 10.653, 12.487], [3.579, 11.798, 11.972], [2.294, 5.573, 1.779], [5.466, 9.348, 12.698], [4.906, 8.125, 9.843], [4.213, 0.326, 3.745], [10.489, 2.748, 11.225], [2.686, 2.191, 5.491], [5.907, 0.058, 0.695], [2.352, 7.16, 6.437], [7.316, 3.416, 11.634], [5.386, 1.227, 10.233], [10.538, 8.737, 12.368], [10.472, 6.4, 1.819], [2.017, 0.066, 1.683], [7.059, 9.302, 7.865], [10.815, 0.527, 6.585], [4.166, 10.381, 2.612], [9.37, 5.85, 11.644], [4.999, 6.248, 7.657], [11.776, 1.446, 1.637], [12.393, 4.233, 0.245], [8.385, 11.898, 6.289], [6.942, 2.522, 2.11], [5.221, 7.272, 1.927], [9.28, 10.882, 9.354], [8.92, 4.568, 4.028], [1.901, 9.464, 8.296], [1.236, 4.397, 7.351], [10.753, 10.673, 4.566], [0.596, 7.37, 12.387], [12.527, 10.96, 7.164], [0.353, 5.772, 4.433], [0.726, 1.186, 12.077], [2.504, 7.882, 3.583], [3.534, 5.019, 4.771], [9.019, 3.096, 6.425], [6.655, 3.413, 8.333], [10.513, 7.416, 4.735], [12.278, 7.466, 7.418], [6.067, 2.423, 5.036], [12.047, 9.264, 9.858], [6.35, 10.998, 10.574], [11.962, 5.568, 9.92], [12.132, 2.833, 5.264], [4.457, 4.571, 10.318], [5.6, 11.131, 5.541], [3.556, 2.303, 0.005], [11.075, 11.344, 1.813], [10.713, 12.141, 11.811], [7.911, 11.953, 3.16], [1.678, 12.095, 9.711], [5.467, 7.962, 5.06], [11.567, 0.412, 9.458], [2.105, 6.648, 9.644], [8.309, 10.785, 0.207], [8.338, 6.565, 6.704], [1.036, 3.071, 10.028], [1.467, 2.85, 2.622], [0.703, 12.64, 4.64]]}}, "run_times": ["tight r²SCAN relaxation in our DFT code, 6 runs (100 atoms): 34 to 219 s each on 16 vCPUs (AMD EPYC).", "r²SCAN relaxations in our DFT code at a strain of each sign, 31 runs (100 atoms): 53 to 161 s each on 16 vCPUs (AMD EPYC, Intel Xeon)."]}